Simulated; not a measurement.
{"formula": "LaMg2GeN", "space_group": "Cmcm", "property": "electric field gradients and quadrupole couplings", "method": {"name": "r²SCAN", "program": "dft", "known_error": "In our tests on 74 crystals, 83 quadrupole couplings of various elements lay typically 10% from the measured ones, and within 25% four times in five, though small ones can be far off."}, "notes": ["The gradients are for atoms at rest. Vzz is the tensor's principal value of largest size. A coupling is the size of eQVzz/h, for the isotope's tabulated quadrupole moment Q (Stone, IAEA, INDC(NDS)-0833, 2021)."], "caution": "Some of these results are doubtful; see the notes after them.", "structure": {"cell": {"a": 3.972, "b": 12.412, "c": 7.657}, "sites": [["La", "4c", 0, 0.4627, 0.25], ["Mg", "8f", 0, 0.16, 0.054], ["Ge", "4c", 0, 0.7341, 0.25], ["N", "4a", 0, 0, 0]], "relaxed_in": "r²SCAN", "starting_structure": "a calculated one from the Alexandria database"}, "values": {"sites": {"La": {"Vzz_1e21_V_per_m2": -11.0, "asymmetry": 0.82, "isotope": "139La", "quadrupole_coupling_size_MHz": 54.9, "highest_NQR_line_MHz": 10.9}, "Mg": {"Vzz_1e21_V_per_m2": -2.03, "asymmetry": 0.19, "isotope": "25Mg", "quadrupole_coupling_size_MHz": 9.76, "highest_NQR_line_MHz": 2.91}, "Ge": {"Vzz_1e21_V_per_m2": 2.86, "asymmetry": 0.57, "isotope": "73Ge", "quadrupole_coupling_size_MHz": 13.5, "highest_NQR_line_MHz": 2.2}, "N": {"Vzz_1e21_V_per_m2": -1.1, "asymmetry": 0.46, "Vzz_axis": "at 29° to its shortest bond (to Mg)", "isotope": "14N", "quadrupole_coupling_size_MHz": 0.545, "highest_NQR_line_MHz": 0.472}}}, "ground_state": {"method": "r²SCAN", "program": "dft", "energy_above_hull_meV_per_atom": 63, "magnetic_order": "none"}, "notes_on_the_results": {"notes": ["By Löwdin's projections, N's p orbital along the axis of Vzz holds 1.56 electrons, and the two across it 1.48 each on average. These counts move charge from anions to cations, so they compare only between sites with like neighbours, and to about 0.03 electron. In our tests an imbalance of under 0.2 electron followed the gradient poorly.", "At La, Mg and Ge, a coarser mesh of k-points may change the gradient by up to a quarter, or by 0.04 × 10²¹ V/m² where it is small.", "Where the asymmetry is near 1, Vzz's sign and axis say little.", "The remaining notes are on the crystal's structure and ground state.", "The ground state's bands, in r²SCAN, touch or overlap only slightly, and that functional can close a real gap."]}, "run_times": {"this_property": ["r²SCAN single point with electric field gradients, 2 runs (10 atoms): 17 s (1,120 k-points) and 20 s (2,100 k-points) on 16 vCPUs (Intel Xeon).", "r²SCAN single point (10 atoms, 540 k-points): 29 s on 4 vCPUs (Intel Xeon).", "Together these used 12 vCPU-minutes."]}}